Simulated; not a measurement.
{"formula": "AgAu2Sn2", "space_group": "Immm", "property": "orbital make-up of the electronic states", "method": {"name": "r²SCAN, with Löwdin's projections of the states", "program": "our DFT code", "known_error": "In our tests on 61 crystals, our DFT code and VASP agreed within 0.05 eV on a centre and 1 point on a share nine times in ten, but another choice of orbitals often changes a share by 10 to 60% of itself, and typically moves a centre by 0.1 eV, or by 0.3 for an early metal's d and 0.7 for a metal's p."}, "notes": ["Our DFT code projects the states on free atoms' orbitals, made orthogonal by Löwdin's method, and our own script averages over energy, so counts and shares are approximate.", "A shell's centre is the mean energy of the middle 80% of its filled states, over all its element's atoms, and its marks are the means around their 10% and 90% points. Its count includes its share of the bonds, so a formally empty shell has one too.", "Energies are from the Fermi level, and states are counted down to −12 eV, or −17 for Sn 5s and Sn 5p. A shell may have gaps between its marks, so its centre is a mean and needn't be a level. Weight in a distant band can pull a mark far out, and the centre too.", "Densities of states are of both spins, and are converged to about 5%, except beside narrow peaks and in dips. Those at the Fermi level are averaged over about 0.1 eV, so beside a steep edge they take in its tail.", "The rest of the states lies in shells that aren't named, such as most elements' outer s, or in no orbital, as between the atoms. Most metals' empty p shells aren't projected on, so their neighbours' counts and shares take in part of that weight.", "These states are calculated without spin–orbit coupling, which would split Au 5d and Sn 5p."], "values": {"filled_shells": {"Ag 4d": {"electrons_per_atom": 9.8, "centre_eV": -4.91, "lower_mark_eV": -6.1, "upper_mark_eV": -3.7}, "Au 5d": {"electrons_per_atom": 9.6, "centre_eV": -4.89, "lower_mark_eV": -6.1, "upper_mark_eV": -3.6}, "Sn 5s": {"electrons_per_atom": 1.7, "centre_eV": -7.08, "lower_mark_eV": -9.6, "upper_mark_eV": -1.7}, "Sn 5p": {"electrons_per_atom": 2.6, "centre_eV": -3.4, "lower_mark_eV": -6.8, "upper_mark_eV": -0.5}}, "states_at_the_fermi_level_per_eV_per_atom": 0.38, "mean_states_per_eV_per_atom_in_ranges_from_the_fermi_level": {"−1.5 to 0 eV": 0.37, "−0.3 to 0 eV": 0.39, "0 to 0.3 eV": 0.34, "0 to 1.5 eV": 0.37}, "shares_at_the_fermi_level_percent": {"Sn 5p": 60, "Au 5d": 9, "Sn 5s": 8, "Ag 4d": 3, "the rest": 21}, "states_at_the_fermi_level_per_eV_per_atom_of_its_element": {"Ag 4d": 0.048, "Au 5d": 0.086, "Sn 5s": 0.071, "Sn 5p": 0.56}}, "structure": {"cell": {"a": 4.097, "b": 3.989, "c": 13.811}, "sites": [["Ag", "2a", 0, 0, 0], ["Au", "4j", 0.5, 0, 0.3574], ["Sn", "4j", 0.5, 0, 0.1568]], "relaxed_in": "r²SCAN", "starting_structure": "a calculated one from the Alexandria database"}, "ground_state": {"method": "r²SCAN", "program": "our DFT code", "energy_above_hull_meV_per_atom": 78, "magnetic_order": "none"}, "notes_on_the_results": {"notes": ["Within 1.5 eV of the Fermi level the density of states, per eV and atom and averaged over about 0.1 eV, is highest (0.40) at −0.20 eV. Within 1.5 eV of the Fermi level it is lowest (0.34) at +0.25 eV."]}, "run_times": {"this_property": ["Our DFT code, r²SCAN single point with density of states (5 atoms, 9×9×9 k-mesh, 17×17×17 k-mesh for the density of states): 32 s on 16 vCPUs (Intel Xeon)."]}}